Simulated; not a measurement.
{"formula": "PrPt2", "space_group": "Fd-3m", "property": "an error bar on a formation energy", "method": {"name": "BEEF-vdW's ensemble, starting from the crystal as relaxed in r²SCAN", "program": "VASP 6.6.1", "settings": {"compare": "elements"}, "run_in": "BEEF-vdW", "as_run": ["Energies in BEEF-vdW, by VASP. Each spread is one standard deviation over its ensemble of functionals, with the structures and densities held.", "The crystal was relaxed again in BEEF-vdW, without spin, as its ground state had no moments, and its volume grew by 3.6%."], "by_quantity": ["formation energy: BEEF-vdW, with its ensemble's spread"], "in_general": "The crystal, its elements and competing phases are relaxed in BEEF-vdW, a trained functional with an ensemble of variants (Wellendorff et al., 2012). Of our 124 nonmagnetic compounds, 65% had a measured enthalpy within one spread. BEEF-vdW's formation enthalpies were 0.18 eV per atom too shallow for insulators, 0.12 for carbides, nitrides and borides, and about right for intermetallics. The spread misses errors that all variants share, as in NiO. VASP gives the energies, their parts, forces and stresses, and ASE makes the ensemble's members from the parts. Our own scripts step the structures to their minima, take differences between phases, and work out the members' spread and shares.", "caveats": ["Our PAW files hold the 4f electrons of Pr in the core, as those of a trivalent ion, so its 4f moments and levels are left out unless a method treats that shell by name."]}, "notes": ["Energies in BEEF-vdW, by VASP. Each spread is one standard deviation over its ensemble of functionals, with the structures and densities held.", "It wasn't set against any competing phase."], "values": {"formation_energy_in_BEEF-vdW_in_eV_per_atom": -1.014, "spread_of_the_formation_energy_over_BEEF-vdW's_ensemble_in_eV_per_atom": 0.088}, "structure": {"origin_choice": 2, "cell": {"a": 7.79}, "sites": [["Pr", "8a", 0.125, 0.125, 0.125], ["Pt", "16d", 0.5, 0.5, 0.5]], "relaxed_in": "r²SCAN", "starting_structure": "a measured one from the Crystallography Open Database"}, "notes_on_the_results": {"notes": ["The crystal was relaxed again in BEEF-vdW, without spin, as its ground state had no moments, and its volume grew by 3.6%.", "Formation energy: −1.014 eV per atom, with a spread of 0.088, from double hcp Pr (space group P6_3/mmc) and fcc Pt (space group Fm-3m, ferromagnetic in BEEF-vdW, unlike the real metal)."], "on_the_method": {"uncertainty_of_the_calculation": {"formation energy": "0.09 eV per atom"}}}, "run_times": {"this_calculation": ["VASP, BEEF-vdW single point, 2 runs (6 atoms): 17 s (4×4×4 k-mesh, light settings) and 25 s (7×7×7 k-mesh) on 16 vCPUs (Intel Xeon).", "The learned potential PET-OMat, finite-difference Hessian to precondition DFT's relaxation (6 atoms): 9 s on 4 vCPUs (AMD EPYC).", "VASP, BEEF-vdW relaxation (6 atoms, 6×6×6 k-mesh, 4 steps): 1.9 min on 16 vCPUs (Intel Xeon).", "VASP, BEEF-vdW single point with its error ensemble, 3 runs: from 25 s (6 atoms, 7×7×7 k-mesh) to 45 s (4 atoms, 980 k-points) on 16 vCPUs (Intel Xeon), summing to 98 s.", "Together these used 68 vCPU-minutes."]}}